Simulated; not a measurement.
{"formula": "Sc3ZrAg2", "space_group": "P4/mmm", "property": "plasma frequency and Fermi velocity", "method": {"name": "r²SCAN", "program": "The DFT code and BoltzTraP2 26.3.1", "known_error": "In our tests on 28 metals, its plasma frequencies missed the measured ones by 13% in the median and were mostly too high, most of all in the magnets Fe and FeSn, at 1.7 and 2.6 times the measured."}, "notes": ["BoltzTraP2 interpolated the bands from 1020 irreducible k-points. The sums over the Fermi surface are at 300 K, without spin–orbit coupling. The plasma frequency is Drude's, unscreened. All electrons are taken to have one mean free path λ, which isn't calculated. Correlations that make electrons heavier are left out."], "values": {"plasma_frequency_eV": 3.7, "rms_fermi_velocity_1e5_m_per_s": 3.62, "resistivity_times_mean_free_path_1e-16_ohm_m2": 13.5, "lowest_plasma_frequency_eV": 2.8, "highest_plasma_frequency_eV": 4.08, "resistivity_times_mean_free_path_along_best_axis_1e-16_ohm_m2": 11.5, "resistivity_times_mean_free_path_along_worst_axis_1e-16_ohm_m2": 20.7}, "structure": {"cell": {"a": 3.333, "c": 11.45}, "sites": [["Sc", "1a", 0, 0, 0], ["Sc", "2g", 0, 0, 0.3111], ["Zr", "1d", 0.5, 0.5, 0.5], ["Ag", "2h", 0.5, 0.5, 0.1551]], "relaxed_in": "r²SCAN", "starting_structure": "a calculated one from the Alexandria database"}, "ground_state": {"method": "r²SCAN", "program": "dft", "energy_above_hull_meV_per_atom": 22, "magnetic_order": "none"}, "notes_on_the_results": {"notes": ["The plasma frequency is 4.08 eV in the ab plane and 2.80 along c, with a root mean square of 3.70. On their own k-mesh, these sums have 0.85 states per eV and atom at the Fermi level.", "The resistivity times λ is 11.5 × 10⁻¹⁶ Ω m² in the ab plane and 20.7 along c, with a harmonic mean of 13.5."]}, "run_times": {"this_property": ["r²SCAN single point with band energies, 2 runs (6 atoms, 392 k-points): 13 s (bands at 72 k-points) and 19 s (bands at 164 k-points) on 4 vCPUs (AMD EPYC).", "r²SCAN single point with band energies, 5 runs (6 atoms, 392 k-points): from 9 s to 13 s (both of those: bands at 320 k-points) on 16 vCPUs (AMD EPYC), summing to 53 s.", "BoltzTraP2, band interpolation and Boltzmann transport, 4 runs (6 atoms, 6 bands): from 2 s (72 irreducible k-points) to 10 s (1,020 irreducible k-points) on 4 vCPUs (AMD EPYC), summing to 19 s.", "Together these used 18 vCPU-minutes."]}}